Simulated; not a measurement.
{"fragment": "CH", "formula": "CH", "face": "Mo₃Si(110)", "about": "Part of a network of reactions for the thermal atomic layer deposition of Mo3Si on itself. The slab was cut from the crystal at rev-vdW-DF2's lattice (a = 4.891 Å), and is 6.7 Å thick, with its lowest 44% of atoms held and Si outermost. In rev-vdW-DF2 it had the lowest surface energy of 15 endings of 5 low-index faces that aren't polar, each in its smallest cell, at chemical potentials midway between those of the film's equilibria with its two neighbouring solids. In rev-vdW-DF2's tests of this slab with Cl, CO and an adatom, a finer k-mesh than the energies' moved an energy of adsorption by up to 0.008 eV (0.5%), a wider cell (where the site was the same) by 0.005 eV (0.3%), and more held layers by 0.05 eV (3.1%), where the percentages are of those energies' mean size.", "method": "Plane-wave PAW DFT. rev-vdW-DF2 made the structures and vibrations, from starts that learned potentials proposed, and r²SCAN+rVV10, optB88-vdW and RPBE are single points on those structures. optB88-vdW is close kin to rev-vdW-DF2, so their agreement shows little, and RPBE has no dispersion, so it binds large fragments too weakly. A star marks what is adsorbed. Each fragment is alone in its cell on a clean face, where a film that grows is crowded and rough. Energies are electronic, with no zero-point energy unless they say so. The slab is Mo48Si24, with its lowest 32 atoms held, in a cell of 1.35 nm² by 22.5 Å, with a dipole correction. Its k-mesh is 2×2 shifted for structures and 3×3 shifted for energies, which are extrapolated from a Gaussian smearing of 0.2 eV. Each energy had a search for lower electronic states. rev-vdW-DF2's also tested for a magnet, and the other methods have spin only where it found one. Free molecules and solids were relaxed in rev-vdW-DF2 too, in cells and meshes of their own, and each method has one cutoff for them and the slab. Atoms count as bonded within 1.22 times the sum of their covalent radii plus 0.1 Å, and hollows of different stacking aren't told apart. Wavenumbers are with the slab held still, so by the reduced mass the stretch of a bond to one of its atoms is too low, by up to about half where that atom is much the lighter.", "search": "The learned potential PET-MAD relaxed 32 starts, which were made by docking it at random sites. It then tried 16 changes to the lowest. Another learned potential relaxed 48 more starts. DFT relaxed 4 of the proposed structures.", "known_errors": ["Against 9 binding energies of H, O and small molecules on Ru, Rh and Ir, derived from measurements, the mean absolute error was 0.33 eV (29% of the mean size) in rev-vdW-DF2, 0.49 (43%) in r²SCAN+rVV10, 0.33 (29%) in optB88-vdW and 0.29 (25%) in RPBE. In rev-vdW-DF2, all of them were too strong. RPBE's error is mostly that of NH₃ and two alkanes, which it binds too weakly or not at all. In rev-vdW-DF2, 7 differences between them of over 0.2 eV (0.61 on average) were 25% off, and 100% had the right sign. So rev-vdW-DF2 missed our pass mark (0.2 eV and 25%, with differences under 50% off and 85% right in sign). Trends between faces are barely tested. No measured case had a halogen, a precursor or a large ligand, or was on Mo or a compound.", "A random 75 early fragments were searched again, about three times as hard and from another seed. In rev-vdW-DF2 that found a state over 0.1 eV lower (3% of a mean formation energy) in 6 of them, by at most 0.8 eV. The larger ones among them had had about 50 to 65 starts on PET-MAD, where later ones have 112."], "formation_energy_eV": {"reaction": "CH4(g) → CH* + 1.5 H2(g)", "rev-vdW-DF2": 1.29, "r²SCAN+rVV10": 1.47, "optB88-vdW": 1.32, "RPBE": 1.67, "range": "0.38 eV, 26% of their mean size (0.18 eV without RPBE)", "signs": "agree"}, "in_rev-vdW-DF2": {"bonded": "C to 2 Mo and 1 Si", "bonds_to_the_slab_Å": {"C1–Si(s)": [1.91], "C1–Mo(s)": [2.11, 2.2]}, "own_bonds_Å": {"C1–H2": 1.1}, "bader_charge_e": -1.19, "bader_charges_e": {"C1": -1.26, "H2": 0.07}, "work_function_eV": {"clean": 4.7, "with_it": 4.66}, "d_band_centre_of_the_bonded_atoms_when_clean_eV": -0.28, "largest_move_of_a_slab_atom_Å": 0.11, "wavenumbers_cm-1": "271 323 585 639 745 3043", "poses_and_their_eV_above_it_on_the_structures_mesh": [["C to 2 Mo and 1 Si", 0.0], ["C to 2 Mo and 2 Si", 0.01], ["C to 2 Mo and 1 Si", 0.21]], "structure_Å": "C1 0.00 0.00 0.90; H2 -0.04 -0.17 1.98; Mo(s) -1.56 -0.51 -0.56; Mo(s) 1.49 -0.28 -0.57; Si(s) -0.12 1.72 0.07"}, "run_times": ["a search for a fragment's poses with the learned potential PET-MAD (74 atoms): 125 s on 16 vCPUs (AMD EPYC).", "relaxations with a learned potential, and not DFT (74 atoms): 6 s on one shared H100.", "rev-vdW-DF2 relaxation of a slab, 5 runs (72 to 74 atoms): 31 to 110 s each on 16 vCPUs (AMD EPYC).", "rev-vdW-DF2 single point on a slab, with a search for lower electronic states, 4 runs (72 to 74 atoms): 19 to 417 s each on 16 vCPUs (AMD EPYC).", "r²SCAN+rVV10 single point on a slab, with a search for lower electronic states, 2 runs (72 to 74 atoms): 95 to 508 s each on 16 vCPUs (AMD EPYC, Intel Xeon).", "optB88-vdW single point on a slab, with a search for lower electronic states, 2 runs (72 to 74 atoms): 30 to 78 s each on 16 vCPUs (AMD EPYC).", "RPBE single point on a slab, with a search for lower electronic states, 2 runs (72 to 74 atoms): 39 to 52 s each on 16 vCPUs (AMD EPYC).", "rev-vdW-DF2 force constants of an adsorbate by finite differences in the DFT code (74 atoms): 286 s on 16 vCPUs (AMD EPYC)."]}